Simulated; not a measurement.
{"formula": "HfCo4Pd", "space_group": "F-43m", "property": "magnetocrystalline anisotropy and orbital moments", "method": {"name": "r²SCAN with spin–orbit coupling, by second variation with a local stand-in for r²SCAN's exchange–correlation kernel in the spins' response", "program": "dft", "known_error": "We haven't tested its orbital moments against measurements."}, "notes": ["Orbital moments are means over a site's atoms, within atomic spheres, in second variation, and positive where parallel to the atom's spin.", "The finest k-mesh has 512 points, with 55 empty bands and a smearing of 0.1 eV.", "The remaining notes are on the crystal's structure and ground state.", "r²SCAN puts the magnetic metals Cr, Fe and Co too low in energy beside many of their compounds, so one that has been made can seem unstable, most of all where that element is among its competing phases.", "r²SCAN can give a metal moments that are too large, or that the real one lacks, and can choose the wrong order."], "structure": {"cell": {"a": 6.775}, "sites": [["Hf", "4a", 0, 0, 0], ["Co", "16e", 0.6252, 0.6252, 0.6252], ["Pd", "4c", 0.25, 0.25, 0.25]], "relaxed_in": "r²SCAN", "starting_structure": "a calculated one from the Alexandria database"}, "values": {"anisotropy_constant_MJ_per_m3": null, "spin_magnetisation_T": 0.95, "orbital_moments_μB": {"spins along a": {"Hf": -0.024, "Co": 0.091, "Pd": 0.013}}}, "ground_state": {"method": "r²SCAN", "program": "dft", "energy_above_hull_meV_per_atom": 70, "magnetic_order": "ferromagnetic"}, "notes_on_the_results": {"notes": ["Spin–orbit coupling is added to the collinear state by second variation. In r²SCAN the spin moments within atomic spheres are Hf −0.35, Co 1.83, Pd 0.11 μB.", "The crystal and its order are cubic, so to second order in the coupling no direction is favoured. The fourth-order constant that is left isn't calculated. In a metal it is usually some hundredths of a MJ/m³, but can be much more where an atom has a large orbital moment."]}, "run_times": {"this_property": ["r²SCAN single point with force-theorem magnetic anisotropy (6 atoms, 8×8×8 k-mesh, spin-polarised): 57 s on 4 vCPUs (AMD EPYC)."]}}